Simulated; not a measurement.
{"formula": "Co2MnTe6", "space_group": "C2/m", "property": "magnetic ground state among collinear orders", "method": {"name": "r²SCAN+rVV10", "program": "dft", "known_error": "On metals of V to Ni other than oxides and halides in our tests, it told rightly whether a magnet has a net moment or is an antiferromagnet in 82 of 96, made strong magnets' net moments 14% too large on average, and gave moments to 13 of 22 that have no magnetic order. Its competing phases and elements may have used any of our builds. Put on one zero, their energies agreed within 0.13 meV per atom in nine of ten, but about one magnetic run in fifty ended in another state."}, "notes": ["The moments are spins alone, and a site's is that within a sphere whose radius is about 0.4 of its atom's shortest bond.", "A label such as Te1 counts that element's sites, in the structure's order.", "The values with spin–orbit coupling rest on a further run, with no atom moved and the spins started along c. All the others leave it out.", "The polarisation is averaged over about 0.1 eV.", "Moments that are too large can reverse the polarisation's sign, as they do in iron.", "In our tests, without rVV10, r²SCAN made most magnetic metals' net moments too large, a few by over half. A weak moment can be several times too large, and even a large one may not be real."], "caution": "Some of these results are doubtful; see the notes after them.", "structure": {"cell": {"a": 12.409, "b": 3.74, "c": 10.569, "beta": 115.77}, "sites": [["Co", "4i", 0.3373, 0, 0.6696], ["Mn", "2a", 0, 0, 0], ["Te", "4i", 0.0088, 0, 0.2577], ["Te", "4i", 0.3175, 0, 0.4205], ["Te", "4i", 0.3309, 0, 0.9069]], "relaxed_in": "r²SCAN+rVV10", "starting_structure": "a calculated one from the Alexandria database"}, "values": {"magnetic_order": "ferromagnetic", "kind_of_order_is_decided_in_this_method": false, "net_moment_μB_per_formula_unit": 2.76, "magnetisation_T": 0.15, "site_moments_μB": {"Co": -0.06, "Mn": 3.38, "Te1": -0.07, "Te3": -0.1}, "spin_polarisation_at_fermi_level_percent": 9, "with_spin_orbit": {"sizes_of_spin_moments_μB": {"Mn": 3.39}, "net_spin_moment_μB_per_formula_unit": 2.76}, "without_it_on_the_same_k_points": {"sizes_of_spin_moments_μB": {"Mn": 3.39}, "net_spin_moment_μB_per_formula_unit": 2.84}, "list_of_orders": [{"order": "parallel spins", "energy_meV_per_magnetic_atom": 0}, {"order": "spins opposed in none of the Mn–Mn pairs at 3.74 Å, none at 6.48 Å and all at 9.82 Å", "energy_meV_per_magnetic_atom": 1.1}, {"order": "spins opposed in half of the Mn–Mn pairs at 3.74 Å, 1/4 at 6.48 Å and 1/4 at 9.82 Å", "energy_meV_per_magnetic_atom": 7.5}, {"order": "spins opposed in none of the Mn–Mn pairs at 3.74 Å, all at 6.48 Å and none at 9.82 Å", "energy_meV_per_magnetic_atom": 8.3}, {"order": "spins opposed in all of the Mn–Mn pairs at 3.74 Å, half at 6.48 Å and half at 9.82 Å", "energy_meV_per_magnetic_atom": 27}]}, "ground_state": {"method": "r²SCAN+rVV10", "program": "dft", "energy_above_hull_meV_per_atom": 44}, "notes_on_the_results": {"notes": ["A second start reached a lower form with another magnetic state, so the kind of order isn't decided.", "By their coarse meshes of k-points, the list's energies can be several meV off.", "Started from a learned potential's guess instead, DFT relaxes the crystal into another form, with space group C2/m and 23.81 Å³ per atom, which is 14 meV per atom lower, and which the energy above the hull doesn't count. That form is antiferromagnetic, with moments of up to 3.47 μB within atomic spheres.", "The magnetic order is undecided, since the lowest states are too close to rank with confidence. One of them has opposed spins and no net moment, and the values are for another.", "This is the lowest state found from 16 collinear starts. The list's distances and energies, per Mn, are from rougher runs with fewer k-points, on the structure relaxed from parallel spins. With the two compared states relaxed and with the full k-points, the best other state lies 3.0 meV per Mn higher. The list leaves out further states, from +8.7 up."]}}